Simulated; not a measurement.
{"material": "HfC", "space_group": "Fm-3m (225)", "method": "Plane-wave PAW DFT in our DFT code, on a perfect, fully ordered crystal, which may really be disordered, or stable only at another pressure or temperature. The main method, r²SCAN, relaxed it at 0 K within its space group, and searched its primitive cell for a lower electronic or magnetic state. Its Fermi surface is in r²SCAN, PBEsol, LAK (the meta-GGA of Lebeda, Aschebrock and Kümmel), HSE06 and r²SCAN with spin–orbit coupling, all from that structure and any moments, with no further search. Spin–orbit coupling is left out unless it's named. The interpolated bands were cut into sheets at a row of energies, for a thermal mean at 295 K, and Chambers's formula was summed over the electrons' semiclassical orbits on them, without magnetic breakdown. Except in any section on phonons, the scattering isn't calculated. Every state is assumed to have either the same mean free path λ or the same relaxation time, whose size then cancels from the weak-field Hall coefficient.", "definitions": "The Hall tensor R is that of E = (R B) × J, and is negative for electrons. Its mean is a third of its trace. The Hall density is 1/|eR|, from that mean, and counts the carriers only for a single round pocket. ρλ is the resistivity times an equal path, and its mean is that of the mean conductivity. The Hall mobility is the size of the mean R over the mean resistivity, so in an anisotropic metal it mixes directions. It's left out where the anisotropy is extreme, or puts it above the mobility for every choice of axes. The ballistic conductance is per area of the named plane. x lies along a, y in the plane of a and b, and z at right angles to both.", "tests": "Our tests, as shares of a Hall tensor's largest component (or of 0.5e-10 m³/C, if that is more), for assumed scattering: in the main method, finer meshes and sheets moved about 4,000 metals' tensors at 0 K by a median 0.3%, about one in 100 by over 10%, and the worst by 56%. Our own sum over the triangles stands in for the orbits where the usual sheets failed, where ρλ differs over tenfold between directions, or where the tensors at 0 and 295 K lie very far apart. In PBEsol, VASP with BoltzTraP2 repeated 131 cells of up to 8 atoms within a median 2.5% for equal paths and 5% for equal times, though a tenth were over about 20% off, and the worst 73%. The finer settings moved the mean transverse magnetoresistance at 100 T nm by a median 0.3% of itself and up to 20%, where it's over 0.001%. HSE06's k-mesh is twice as coarse as the others', and neither it nor the phonons' meshes were tested.", "lab_check": "Our Hall coefficients missed their lab check, which was fixed beforehand for equal paths. In 15 nonmagnetic compounds at room temperature, two of them silicides and none an aluminide, the main method's differed from the measured ones by a median 59%, with one sign wrong, and 5 of 14 elements' signs were wrong too. For equal times the compounds' differed by 57%, with no sign wrong. With the phonons' own scattering they differed by 39%, with no sign wrong, in the 14 that gave a value. Most of the measurements are of films or were read off figures, and three doubtful ones were left out. Other studies of three of our worst misses, which we looked for only afterwards, differ from those used by up to tenfold and lie nearer to ours, so these figures may overstate our errors up to twofold.", "series": ["Crystals in Fm-3m with 1 C and 1 X in the primitive cell: Hall coefficients"], "doubts": ["Some of these results are doubtful; see the notes after them."], "with_the_phonons'_scattering": {"method": "The linearised Boltzmann equation was solved at 295 K, at each functional's own 0 K lattice and without spin–orbit coupling, with harmonic phonons and their couplings from density-functional perturbation theory. It leaves out thermal expansion, anharmonicity, defects and all other scattering. The mean free path is ρλ over the resistivity, averaged over three axes.", "by_method": {"r²SCAN": {"Hall_coefficient_1e-10_m3_C": 2.53, "resistivity_uohm_cm": 12.9, "mean_free_path_nm": 21.6, "Hall_mobility_cm2_V_s": 20.0, "cell_lengths_A": [4.641, 4.641, 4.641]}, "PBEsol": {"Hall_coefficient_1e-10_m3_C": 3.22, "resistivity_uohm_cm": 13.1, "mean_free_path_nm": 20.6, "Hall_mobility_cm2_V_s": 25.0, "cell_lengths_A": [4.607, 4.607, 4.607]}, "RPBE": {"Hall_coefficient_1e-10_m3_C": 2.88, "resistivity_uohm_cm": 14.0, "mean_free_path_nm": 19.5, "Hall_mobility_cm2_V_s": 21.0, "cell_lengths_A": [4.679, 4.679, 4.679]}}, "the_resistivity's_lab_check": "This method missed its lab check. At room temperature the main method differed from the measured phonon-limited resistivities of 10 compounds by a factor of 1.6 on average (7 too low). Studies of one compound can differ by 70%. It differed from 16 less certain values, most of which include defects' resistance, by a factor of 1.9 on average (15 too low)."}, "Hall_coefficient_at_295_K_for_assumed_scattering_1e-10_m3_C": {"r²SCAN": {"equal_mean_free_paths": -4.93, "equal_relaxation_times": -1.56}, "PBEsol": {"equal_mean_free_paths": -5.35, "equal_relaxation_times": -0.635}, "LAK": {"equal_mean_free_paths": -4.59, "equal_relaxation_times": -2.55}, "HSE06": {"equal_mean_free_paths": -4.91, "equal_relaxation_times": -3.1}, "r²SCAN with spin–orbit coupling": {"equal_mean_free_paths": -6.37, "equal_relaxation_times": -0.497}}, "its_mean_for_equal_paths": {"sign": "All 5 methods with a value have it negative, though they share that assumption.", "range_across_methods_1e-10_m3_C": 1.78, "as_percent_of_their_mean_size": 34.0}, "by_band_in_r²SCAN_for_equal_paths": {"about": "The bands near the Fermi level, upwards in energy, but for those with next to no part. Two that a screw axis sticks together on a face of the zone count as one.", "bands": [{"percent_of_the_conductivity": 7.4, "part_of_the_mean_Hall_coefficient_1e-10_m3_C": 1.76}, {"percent_of_the_conductivity": 15.8, "part_of_the_mean_Hall_coefficient_1e-10_m3_C": 2.82}, {"percent_of_the_conductivity": 17.8, "part_of_the_mean_Hall_coefficient_1e-10_m3_C": 2.86}, {"percent_of_the_conductivity": 58.9, "part_of_the_mean_Hall_coefficient_1e-10_m3_C": -12.4}]}, "magnetoresistance": {"about": "The rise of the resistivity in a field, in % and to no finer than 0.001, for equal paths. It depends only on the field times the path. A mean is over fields and currents along x, y and z. These values have no lab check.", "transverse_mean": {"r²SCAN": {"100 T nm": 1.3, "1000 T nm": 57.0}, "PBEsol": {"100 T nm": 1.7, "1000 T nm": 59.0}, "LAK": {"100 T nm": 1.2, "1000 T nm": 55.0}, "HSE06": {"100 T nm": 1.2, "1000 T nm": 56.0}, "r²SCAN with spin–orbit coupling": {"100 T nm": 1.4, "1000 T nm": 63.0}}, "longitudinal_mean": {"r²SCAN": {"100 T nm": 0.1, "1000 T nm": 2.0}, "PBEsol": {"100 T nm": 0.14, "1000 T nm": 2.9}, "LAK": {"100 T nm": 0.092, "1000 T nm": 1.9}, "HSE06": {"100 T nm": 0.088, "1000 T nm": 1.7}, "r²SCAN with spin–orbit coupling": {"100 T nm": 0.12, "1000 T nm": 2.4}}}, "Fermi_surface": {"r²SCAN": {"rho_lambda_1e-16_ohm_m2": 27.9, "mean_speed_1e5_m_s": 7.7, "ballistic_conductance_1e15_S_m2": {"(001)": 0.25, "(110)": 0.266, "(111)": 0.279}}, "PBEsol": {"rho_lambda_1e-16_ohm_m2": 27.0, "mean_speed_1e5_m_s": 6.98, "ballistic_conductance_1e15_S_m2": {"(001)": 0.26, "(110)": 0.275, "(111)": 0.288}}, "LAK": {"rho_lambda_1e-16_ohm_m2": 28.2, "mean_speed_1e5_m_s": 8.06, "ballistic_conductance_1e15_S_m2": {"(001)": 0.246, "(110)": 0.262, "(111)": 0.275}}, "HSE06": {"rho_lambda_1e-16_ohm_m2": 29.1, "mean_speed_1e5_m_s": 8.95, "ballistic_conductance_1e15_S_m2": {"(001)": 0.239, "(110)": 0.254, "(111)": 0.267}}, "r²SCAN with spin–orbit coupling": {"rho_lambda_1e-16_ohm_m2": 30.0, "mean_speed_1e5_m_s": 7.16, "ballistic_conductance_1e15_S_m2": {"(001)": 0.236, "(110)": 0.248, "(111)": 0.258}}}, "at_0_K": {"Hall_coefficient_1e-10_m3_C": {"r²SCAN": {"equal_mean_free_paths": -4.94, "equal_relaxation_times": -1.58}}, "largest_change_of_a_component_with_finer_meshes_and_sheets_in_r²SCAN": {"equal_mean_free_paths": {"1e-10_m3_C": 0.008, "percent_of_the_largest_component": 0.2}, "equal_relaxation_times": {"1e-10_m3_C": 0.003, "percent_of_the_largest_component": 0.2}}}, "copper_calculated_likewise": {"Hall_coefficient_at_295_K_1e-10_m3_C": {"with_the_phonons'_scattering": {"r²SCAN": -0.399, "PBEsol": -0.389, "RPBE": -0.477}, "equal_mean_free_paths": {"r²SCAN": -0.357, "PBEsol": -0.358, "LAK": -0.35, "HSE06": -0.375}, "equal_relaxation_times": {"r²SCAN": -0.452, "PBEsol": -0.453, "LAK": -0.444, "HSE06": -0.472}}, "transverse_magnetoresistance_at_100_T_nm_percent": {"r²SCAN": 0.027, "PBEsol": 0.027, "LAK": 0.027, "HSE06": 0.028}}, "structure_in_r²SCAN": {"conventional_cell": {"lengths_A": [4.6408, 4.6408, 4.6408], "angles_deg": [90.0, 90.0, 90.0]}, "primitive_vectors_A": [[0.0, 2.3204, 2.3204], [2.3204, 0.0, 2.3204], [2.3204, 2.3204, 0.0]], "fractional_sites": [["Hf", 0.0, 0.0, 0.0], ["C", 0.5, 0.5, 0.5]]}, "notes_on_the_results": {"doubts": ["The mean Hall coefficient's sign depends on the scattering: r²SCAN's for equal paths is the opposite of that for the phonons' own scattering in r²SCAN, PBEsol and RPBE, and so may be wrong.", "In r²SCAN its bands' parts of the mean Hall coefficient for equal paths nearly cancel, so unequal scattering could change even its sign."]}, "run_times": ["r²SCAN relaxation of the crystal, with a search for lower electronic states, in our DFT code (2 atoms): 22 s on 32 vCPUs (AMD EPYC).", "r²SCAN Fermi sheets at 295 K, with their orbits in a magnetic field, in our DFT code (2 atoms): 73 s on 16 vCPUs (Intel Xeon).", "r²SCAN Fermi sheets at 0 K, with their orbits in a magnetic field, in our DFT code, 2 runs (2 atoms): 16 to 39 s each on 16 vCPUs (AMD EPYC, Intel Xeon).", "PBEsol Fermi sheets at 295 K, with their orbits in a magnetic field, in our DFT code (2 atoms): 42 s on 16 vCPUs (Intel Xeon).", "LAK Fermi sheets at 295 K, with their orbits in a magnetic field, in our DFT code (2 atoms): 36 s on 16 vCPUs (Intel Xeon).", "HSE06 Fermi sheets at 295 K, with their orbits in a magnetic field, in our DFT code (2 atoms): 43 s on 16 vCPUs (Intel Xeon).", "r²SCAN with spin–orbit coupling Fermi sheets at 295 K, with their orbits in a magnetic field, in our DFT code (2 atoms): 80 s on 16 vCPUs (AMD EPYC 9755).", "r²SCAN phonons and their Hall coefficient, in our DFT code (2 atoms): 1,283 s on 32 vCPUs (AMD EPYC 9755).", "PBEsol relaxation of the crystal, with a search for lower electronic states, in our DFT code (2 atoms): 28 s on 32 vCPUs (Intel Xeon).", "PBEsol phonons and their Hall coefficient, in our DFT code (2 atoms): 414 s on 32 vCPUs (AMD EPYC).", "RPBE relaxation of the crystal, with a search for lower electronic states, in our DFT code (2 atoms): 35 s on 32 vCPUs (AMD EPYC).", "RPBE phonons and their Hall coefficient, in our DFT code (2 atoms): 527 s on 32 vCPUs (AMD EPYC)."]}